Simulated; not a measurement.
{"formula": "CuTe", "space_group": "C2/m", "property": "band gap", "method": {"name": "HSE06, without phonons or spin–orbit coupling", "program": "dft", "known_error": "In our tests HSE06 closed several narrow gaps, of up to 0.3 eV, and an optical one of 0.75 eV. A zero can also be false where the real crystal has a lower symmetry."}, "notes": ["The calculation keeps the crystal's symmetry, so it could miss a gap that needs orbitals or charges to order, or atoms to pair."], "values": {"band_gap_eV": 0.0, "band_gap_with_spin_orbit_eV": null}, "structure": {"cell": {"a": 5.089, "b": 6.539, "c": 5.79, "beta": 104.41}, "sites": [["Cu", "4g", 0, 0.1986, 0], ["Te", "4i", 0.2457, 0, 0.7284]], "relaxed_in": "r²SCAN", "starting_structure": "a calculated one from the Alexandria database"}, "ground_state": {"method": "r²SCAN", "program": "dft", "energy_above_hull_meV_per_atom": 17, "band_gap_eV": 0.0, "band_gap_with_spin_orbit_eV": 0.0, "magnetic_order": "none"}, "notes_on_the_results": {"notes": ["HSE06 with spin–orbit coupling wasn't run, since so plain a metal would have no gap with it either.", "The remaining notes are on the crystal's structure and ground state.", "The crystal lies 17 meV per atom above another structure of this formula, one from our own calculations in space group C2/m too but with its atoms arranged differently."]}, "run_times": {"this_property": ["HSE06 single point with band energies (4 atoms, 180 k-points, bands at 11 k-points): 17 s on 16 vCPUs (AMD EPYC).", "HSE06 single point (4 atoms, 180 k-points): 11 s on 16 vCPUs (AMD EPYC).", "Together these used 7.5 vCPU-minutes."]}}